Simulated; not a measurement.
{"series": "Fluorite oxides with 2 Al on cation sites and 1 anion vacancy, in a cell of 32 formula units, as a (001) film at 0% strain", "what_changes": "the host", "about": "These values are gathered from the members' own records, and the series may have further members that aren't given here. A pair of members is compared in the methods that have both. The methods disagree on it if two put it in opposite orders, each by more than any stated margin, and it's otherwise too close to tell if one is within that margin. Signs are counted likewise. A percentage is null where the mean size is within the margin. Agreement between methods doesn't show that they're right.", "quantities": [{"quantity": "the monoclinic (P2₁/c) phase's energy over that of the polar phase in the film's named orientation, in meV per formula unit", "methods_and_checks": ["DFT, from structures that the learned potential PET-MAD proposed. Each semilocal functional has its own relaxations, and any other method is a single point on those of r²SCAN+rVV10. A film is a bulk cell, strained from its own composition's stress-free polar phase. This phase takes its lowest orientation on that plane in r²SCAN+rVV10, while the polar one that it's set against isn't turned. The other methods mostly keep that orientation, which needn't be their lowest. The nearest checks against measurements follow, for r²SCAN+rVV10. The tetragonal phase's energy over the monoclinic's at 0 K, against the heats of that change in hot HfO2 and ZrO2: 28% too high on 2 values (mark 30%); the change is 98% off. This missed our marks. Whether the dopants with which one lab found a high remanent polarisation (Y, La, Sr, Ba, Nd, Sm and Er) favour polar over monoclinic HfO2, at 6.25%, more than those with a low one (Al, Ga, In, Mg, Co and Ni): 42 of 42 pairs go the right way. This met our marks. The order within either group wasn't tested. Which way HfO2's phases move with more Y, Sr, Ba, Mg or Ce, against experiment: 5 of 6 go the right way. This met our marks. The wrong one is Mg's."], "members": [{"member": "Hf0.5Zr0.5O2", "r²SCAN+rVV10": -23.6, "r²SCAN": -36.6, "PBEsol": -41.0, "LDA": -29.9, "HSE06": -46.5}, {"member": "HfO2", "r²SCAN+rVV10": -30.8, "r²SCAN": -43.8, "PBEsol": -46.5, "LDA": -37.2, "HSE06": -50.8}, {"member": "ZrO2", "r²SCAN+rVV10": -18.2, "r²SCAN": -31.0, "PBEsol": -36.5, "LDA": -23.8, "HSE06": -43.5}], "agreement": {"margin": 2.0, "all methods": {"on_each_member's_sign": {"agree": 3, "disagree": 0}, "on_each_pair's_order": {"agree": 3, "disagree": 0}}, "r²SCAN against r²SCAN+rVV10": {"on_each_member's_sign": {"agree": 3, "disagree": 0}, "on_each_pair's_order": {"agree": 3, "disagree": 0}, "mean_difference": -12.9, "mean_absolute_difference_as_percent_of_the_mean_size": 53.4, "mean_absolute_difference_in_changes_between_members_as_percent_of_their_mean_size": 1.6}, "PBEsol against r²SCAN+rVV10": {"on_each_member's_sign": {"agree": 3, "disagree": 0}, "on_each_pair's_order": {"agree": 3, "disagree": 0}, "mean_difference": -17.1, "mean_absolute_difference_as_percent_of_the_mean_size": 70.8, "mean_absolute_difference_in_changes_between_members_as_percent_of_their_mean_size": 20.6}, "LDA against r²SCAN+rVV10": {"on_each_member's_sign": {"agree": 3, "disagree": 0}, "on_each_pair's_order": {"agree": 3, "disagree": 0}, "mean_difference": -6.1, "mean_absolute_difference_as_percent_of_the_mean_size": 25.2, "mean_absolute_difference_in_changes_between_members_as_percent_of_their_mean_size": 6.3}, "HSE06 against r²SCAN+rVV10": {"on_each_member's_sign": {"agree": 3, "disagree": 0}, "on_each_pair's_order": {"agree": 3, "disagree": 0}, "mean_difference": -22.7, "mean_absolute_difference_as_percent_of_the_mean_size": 93.9, "mean_absolute_difference_in_changes_between_members_as_percent_of_their_mean_size": 42.1}}}, {"quantity": "the tetragonal (P4₂/nmc) phase's energy over that of the polar phase in the film's named orientation, in meV per formula unit", "methods_and_checks": ["DFT, from structures that the learned potential PET-MAD proposed. Each semilocal functional has its own relaxations, and any other method is a single point on those of r²SCAN+rVV10. A film is a bulk cell, strained from its own composition's stress-free polar phase. This phase takes its lowest orientation on that plane in r²SCAN+rVV10, while the polar one that it's set against isn't turned. The other methods mostly keep that orientation, which needn't be their lowest. The nearest checks against measurements follow, for r²SCAN+rVV10. The tetragonal phase's energy over the monoclinic's at 0 K, against the heats of that change in hot HfO2 and ZrO2: 28% too high on 2 values (mark 30%); the change is 98% off. This missed our marks. Whether the dopants with which one lab found a high remanent polarisation (Y, La, Sr, Ba, Nd, Sm and Er) favour polar over monoclinic HfO2, at 6.25%, more than those with a low one (Al, Ga, In, Mg, Co and Ni): 42 of 42 pairs go the right way. This met our marks. The order within either group wasn't tested. Which way HfO2's phases move with more Y, Sr, Ba, Mg or Ce, against experiment: 5 of 6 go the right way. This met our marks. The wrong one is Mg's."], "members": [{"member": "Hf0.5Zr0.5O2", "note": "Its own record lists a doubt. The cell that is listed as tetragonal is so only on average. It has distorted with the cell's own period, and only 50% of the Hf and Zr that could have eight bonds keep them. An undistorted tetragonal phase would lie higher.", "r²SCAN+rVV10": 13.8, "r²SCAN": 11.8, "PBEsol": 13.0, "LDA": 9.5, "HSE06": 13.2}, {"member": "HfO2", "note": "Its own record lists a doubt. The cell that is listed as tetragonal is so only on average. It has distorted with the cell's own period, and only 46% of the Hf and Zr that could have eight bonds keep them. An undistorted tetragonal phase would lie higher.", "r²SCAN+rVV10": 25.4, "r²SCAN": 24.3, "PBEsol": 25.7, "LDA": 23.9, "HSE06": 21.0}, {"member": "ZrO2", "r²SCAN+rVV10": -0.5, "r²SCAN": 1.1, "PBEsol": 1.9, "LDA": -6.9, "HSE06": 2.8}], "agreement": {"margin": 2.0, "all methods": {"on_each_member's_sign": {"agree": 2, "disagree": 1}, "on_each_pair's_order": {"agree": 3, "disagree": 0}}, "r²SCAN against r²SCAN+rVV10": {"on_each_member's_sign": {"agree": 2, "disagree": 0, "too_close_to_tell": 1}, "on_each_pair's_order": {"agree": 3, "disagree": 0}, "mean_difference": -0.5, "mean_absolute_difference_as_percent_of_the_mean_size": 11.8, "mean_absolute_difference_in_changes_between_members_as_percent_of_their_mean_size": 13.9}, "PBEsol against r²SCAN+rVV10": {"on_each_member's_sign": {"agree": 2, "disagree": 0, "too_close_to_tell": 1}, "on_each_pair's_order": {"agree": 3, "disagree": 0}, "mean_difference": 0.633, "mean_absolute_difference_as_percent_of_the_mean_size": 8.8, "mean_absolute_difference_in_changes_between_members_as_percent_of_their_mean_size": 12.4}, "LDA against r²SCAN+rVV10": {"on_each_member's_sign": {"agree": 2, "disagree": 0, "too_close_to_tell": 1}, "on_each_pair's_order": {"agree": 3, "disagree": 0}, "mean_difference": -4.07, "mean_absolute_difference_as_percent_of_the_mean_size": 30.7, "mean_absolute_difference_in_changes_between_members_as_percent_of_their_mean_size": 18.9}, "HSE06 against r²SCAN+rVV10": {"on_each_member's_sign": {"agree": 2, "disagree": 0, "too_close_to_tell": 1}, "on_each_pair's_order": {"agree": 3, "disagree": 0}, "mean_difference": -0.567, "mean_absolute_difference_as_percent_of_the_mean_size": 20.9, "mean_absolute_difference_in_changes_between_members_as_percent_of_their_mean_size": 29.7}}}, {"quantity": "the best-oriented polar phase's energy over that of the polar phase in the film's named orientation, in meV per formula unit", "methods_and_checks": ["DFT, from structures that the learned potential PET-MAD proposed. Each semilocal functional has its own relaxations, and any other method is a single point on those of r²SCAN+rVV10. A film is a bulk cell, strained from its own composition's stress-free polar phase. This phase takes its lowest orientation on that plane in r²SCAN+rVV10, while the polar one that it's set against isn't turned. The other methods mostly keep that orientation, which needn't be their lowest. The nearest checks against measurements follow, for r²SCAN+rVV10. The tetragonal phase's energy over the monoclinic's at 0 K, against the heats of that change in hot HfO2 and ZrO2: 28% too high on 2 values (mark 30%); the change is 98% off. This missed our marks. Whether the dopants with which one lab found a high remanent polarisation (Y, La, Sr, Ba, Nd, Sm and Er) favour polar over monoclinic HfO2, at 6.25%, more than those with a low one (Al, Ga, In, Mg, Co and Ni): 42 of 42 pairs go the right way. This met our marks. The order within either group wasn't tested. Which way HfO2's phases move with more Y, Sr, Ba, Mg or Ce, against experiment: 5 of 6 go the right way. This met our marks. The wrong one is Mg's."], "members": [{"member": "Hf0.5Zr0.5O2", "r²SCAN+rVV10": 0.0, "r²SCAN": 0.0, "PBEsol": 0.0, "LDA": 0.0, "HSE06": 0.0}, {"member": "HfO2", "r²SCAN+rVV10": 0.0, "r²SCAN": 0.0, "PBEsol": 0.0, "LDA": 0.0, "HSE06": 0.0}, {"member": "ZrO2", "r²SCAN+rVV10": 0.0, "r²SCAN": 0.0, "PBEsol": 0.0, "LDA": 0.0, "HSE06": 0.0}], "agreement": {"margin": 2.0, "all methods": {"on_each_member's_sign": {"agree": 0, "disagree": 0, "too_close_to_tell": 3}, "on_each_pair's_order": {"agree": 0, "disagree": 0, "too_close_to_tell": 3}}, "r²SCAN against r²SCAN+rVV10": {"on_each_member's_sign": {"agree": 0, "disagree": 0, "too_close_to_tell": 3}, "on_each_pair's_order": {"agree": 0, "disagree": 0, "too_close_to_tell": 3}, "mean_difference": 0.0, "mean_absolute_difference_as_percent_of_the_mean_size": null, "mean_absolute_difference_in_changes_between_members_as_percent_of_their_mean_size": null}, "PBEsol against r²SCAN+rVV10": {"on_each_member's_sign": {"agree": 0, "disagree": 0, "too_close_to_tell": 3}, "on_each_pair's_order": {"agree": 0, "disagree": 0, "too_close_to_tell": 3}, "mean_difference": 0.0, "mean_absolute_difference_as_percent_of_the_mean_size": null, "mean_absolute_difference_in_changes_between_members_as_percent_of_their_mean_size": null}, "LDA against r²SCAN+rVV10": {"on_each_member's_sign": {"agree": 0, "disagree": 0, "too_close_to_tell": 3}, "on_each_pair's_order": {"agree": 0, "disagree": 0, "too_close_to_tell": 3}, "mean_difference": 0.0, "mean_absolute_difference_as_percent_of_the_mean_size": null, "mean_absolute_difference_in_changes_between_members_as_percent_of_their_mean_size": null}, "HSE06 against r²SCAN+rVV10": {"on_each_member's_sign": {"agree": 0, "disagree": 0, "too_close_to_tell": 3}, "on_each_pair's_order": {"agree": 0, "disagree": 0, "too_close_to_tell": 3}, "mean_difference": 0.0, "mean_absolute_difference_as_percent_of_the_mean_size": null, "mean_absolute_difference_in_changes_between_members_as_percent_of_their_mean_size": null}}}, {"quantity": "the polar phase's gap, in eV", "methods_and_checks": ["DFT, from structures that the learned potential PET-MAD proposed. Each semilocal functional has its own relaxations, and any other method is a single point on those of r²SCAN+rVV10. A film is a bulk cell, strained from its own composition's stress-free polar phase. The gap counts a defect's level. The nearest checks against measurements follow. The HSE06 gap, against a film of Hf0.5Zr0.5O2: 6% too high on 1 value (mark 10%). This met our marks."], "members": [{"member": "Hf0.5Zr0.5O2", "r²SCAN+rVV10": 4.05, "r²SCAN": 4.07, "PBEsol": 3.6, "LDA": 3.61, "HSE06": 5.17}, {"member": "HfO2", "r²SCAN+rVV10": 4.26, "r²SCAN": 4.3, "PBEsol": 3.78, "LDA": 3.76, "HSE06": 5.4}, {"member": "ZrO2", "r²SCAN+rVV10": 4.04, "r²SCAN": 4.06, "PBEsol": 3.58, "LDA": 3.6, "HSE06": 5.15}], "agreement": {"margin": 0.03, "all methods": {"on_each_member's_sign": {"agree": 3, "disagree": 0}, "on_each_pair's_order": {"agree": 2, "disagree": 0, "too_close_to_tell": 1}}, "r²SCAN against r²SCAN+rVV10": {"on_each_member's_sign": {"agree": 3, "disagree": 0}, "on_each_pair's_order": {"agree": 2, "disagree": 0, "too_close_to_tell": 1}, "mean_difference": 0.0267, "mean_absolute_difference_as_percent_of_the_mean_size": 0.6, "mean_absolute_difference_in_changes_between_members_as_percent_of_their_mean_size": 9.1}, "PBEsol against r²SCAN+rVV10": {"on_each_member's_sign": {"agree": 3, "disagree": 0}, "on_each_pair's_order": {"agree": 2, "disagree": 0, "too_close_to_tell": 1}, "mean_difference": -0.463, "mean_absolute_difference_as_percent_of_the_mean_size": 11.3, "mean_absolute_difference_in_changes_between_members_as_percent_of_their_mean_size": 13.6}, "LDA against r²SCAN+rVV10": {"on_each_member's_sign": {"agree": 3, "disagree": 0}, "on_each_pair's_order": {"agree": 2, "disagree": 0, "too_close_to_tell": 1}, "mean_difference": -0.46, "mean_absolute_difference_as_percent_of_the_mean_size": 11.2, "mean_absolute_difference_in_changes_between_members_as_percent_of_their_mean_size": 27.3}, "HSE06 against r²SCAN+rVV10": {"on_each_member's_sign": {"agree": 3, "disagree": 0}, "on_each_pair's_order": {"agree": 2, "disagree": 0, "too_close_to_tell": 1}, "mean_difference": 1.12, "mean_absolute_difference_as_percent_of_the_mean_size": 27.3, "mean_absolute_difference_in_changes_between_members_as_percent_of_their_mean_size": 13.6}}}, {"quantity": "the barrier to uniform reversal by the tetragonal structure, in meV per formula unit", "methods_and_checks": ["DFT, from structures that the learned potential PET-MAD proposed. Each semilocal functional has its own relaxations, and any other method is a single point on those of r²SCAN+rVV10. A film is a bulk cell, strained from its own composition's stress-free polar phase. A barrier is its top over the starting state, so it leaves out the larger climb from any lower structure on the way. Barriers have no measured values. The nearest checks against measurements follow, for r²SCAN+rVV10. The steepest slope of a uniform reversal's energy against its polarisation, on the route where it's least, against the coercive fields along c of (111) HfO2 films with Ce, Y or Zr: 7.7 times as large on 5 values (mark 50%). This missed our marks. Films switch by nuclei and moving walls."], "members": [{"member": "Hf0.5Zr0.5O2", "r²SCAN+rVV10": 49.1, "r²SCAN": 44.5, "PBEsol": 45.3, "LDA": 50.1, "HSE06": 44.2}, {"member": "HfO2", "note": "Its own record lists a doubt. In r²SCAN the band by the tetragonal structure settled on another way than in r²SCAN+rVV10, so its top (53.0 meV per formula unit) isn't counted as this route's barrier. In PBEsol the band by the tetragonal structure settled on another way than in r²SCAN+rVV10, so its top (58.5 meV per formula unit) isn't counted as this route's barrier.", "r²SCAN+rVV10": 59.5, "LDA": 60.8, "HSE06": 54.7}, {"member": "ZrO2", "note": "No value, as the reversed state relaxed to a structure nearer to the tetragonal phase."}], "agreement": {"margin": 2.0, "all methods": {"on_each_member's_sign": {"agree": 2, "disagree": 0}, "on_each_pair's_order": {"agree": 1, "disagree": 0}}, "LDA against r²SCAN+rVV10": {"on_each_member's_sign": {"agree": 2, "disagree": 0}, "on_each_pair's_order": {"agree": 1, "disagree": 0}, "mean_difference": 1.15, "mean_absolute_difference_as_percent_of_the_mean_size": 2.1, "mean_absolute_difference_in_changes_between_members_as_percent_of_their_mean_size": 2.9}, "HSE06 against r²SCAN+rVV10": {"on_each_member's_sign": {"agree": 2, "disagree": 0}, "on_each_pair's_order": {"agree": 1, "disagree": 0}, "mean_difference": -4.85, "mean_absolute_difference_as_percent_of_the_mean_size": 8.9, "mean_absolute_difference_in_changes_between_members_as_percent_of_their_mean_size": 1.0}}}, {"quantity": "the barrier to uniform reversal across the cation planes, in meV per formula unit", "methods_and_checks": ["DFT, from structures that the learned potential PET-MAD proposed. Each semilocal functional has its own relaxations, and any other method is a single point on those of r²SCAN+rVV10. A film is a bulk cell, strained from its own composition's stress-free polar phase. A barrier is its top over the starting state, so it leaves out the larger climb from any lower structure on the way. Barriers have no measured values. The nearest checks against measurements follow, for r²SCAN+rVV10. The steepest slope of a uniform reversal's energy against its polarisation, on the route where it's least, against the coercive fields along c of (111) HfO2 films with Ce, Y or Zr: 7.7 times as large on 5 values (mark 50%). This missed our marks. Films switch by nuclei and moving walls."], "members": [{"member": "Hf0.5Zr0.5O2", "r²SCAN+rVV10": 146.1, "r²SCAN": 160.8, "PBEsol": 144.9, "LDA": 139.8, "HSE06": 175.5}, {"member": "HfO2", "r²SCAN+rVV10": 159.1, "r²SCAN": 174.5, "PBEsol": 157.6, "LDA": 151.5, "HSE06": 186.4}, {"member": "ZrO2", "r²SCAN+rVV10": 132.0, "r²SCAN": 146.6, "PBEsol": 131.5, "LDA": 126.3, "HSE06": 165.5}], "agreement": {"margin": 2.0, "all methods": {"on_each_member's_sign": {"agree": 3, "disagree": 0}, "on_each_pair's_order": {"agree": 3, "disagree": 0}}, "r²SCAN against r²SCAN+rVV10": {"on_each_member's_sign": {"agree": 3, "disagree": 0}, "on_each_pair's_order": {"agree": 3, "disagree": 0}, "mean_difference": 14.9, "mean_absolute_difference_as_percent_of_the_mean_size": 10.2, "mean_absolute_difference_in_changes_between_members_as_percent_of_their_mean_size": 3.0}, "PBEsol against r²SCAN+rVV10": {"on_each_member's_sign": {"agree": 3, "disagree": 0}, "on_each_pair's_order": {"agree": 3, "disagree": 0}, "mean_difference": -1.07, "mean_absolute_difference_as_percent_of_the_mean_size": 0.7, "mean_absolute_difference_in_changes_between_members_as_percent_of_their_mean_size": 3.7}, "LDA against r²SCAN+rVV10": {"on_each_member's_sign": {"agree": 3, "disagree": 0}, "on_each_pair's_order": {"agree": 3, "disagree": 0}, "mean_difference": -6.53, "mean_absolute_difference_as_percent_of_the_mean_size": 4.5, "mean_absolute_difference_in_changes_between_members_as_percent_of_their_mean_size": 7.0}, "HSE06 against r²SCAN+rVV10": {"on_each_member's_sign": {"agree": 3, "disagree": 0}, "on_each_pair's_order": {"agree": 3, "disagree": 0}, "mean_difference": 30.1, "mean_absolute_difference_as_percent_of_the_mean_size": 20.6, "mean_absolute_difference_in_changes_between_members_as_percent_of_their_mean_size": 22.9}}}, {"quantity": "the barrier on the lowest free path found, in meV per formula unit", "methods_and_checks": ["DFT, from structures that the learned potential PET-MAD proposed. Each semilocal functional has its own relaxations, and any other method is a single point on those of r²SCAN+rVV10. A film is a bulk cell, strained from its own composition's stress-free polar phase. A barrier is its top over the starting state, so it leaves out the larger climb from any lower structure on the way. On a free path the rows of atoms needn't reverse in step, so its barrier depends on the cell's size. The main method is r²SCAN+rVV10. The other methods have only the saddle that is highest in the main one. Barriers have no measured values. The nearest checks against measurements follow, for r²SCAN+rVV10. The steepest slope of a uniform reversal's energy against its polarisation, on the route where it's least, against the coercive fields along c of (111) HfO2 films with Ce, Y or Zr: 7.7 times as large on 5 values (mark 50%). This missed our marks. Films switch by nuclei and moving walls."], "members": [{"member": "Hf0.5Zr0.5O2", "note": "Its own record lists a doubt. The structure found as the free path's top lies no higher than an end of its path in LDA (21.2 meV per formula unit), so it's no top there, and isn't given as a barrier. The free path's top lies at 0.88 eV a cell in PET-MAD and 0.76 in r²SCAN+rVV10, where an atom has moved 0.62 Å from the path. So the search is a poor guide here, and it wasn't tested that this saddle still joins the two states.", "r²SCAN+rVV10": 23.7, "r²SCAN": 20.7, "PBEsol": 22.2, "HSE06": 19.0}, {"member": "HfO2", "r²SCAN+rVV10": 35.9, "r²SCAN": 26.0, "PBEsol": 30.4, "LDA": 39.8, "HSE06": 26.7}, {"member": "ZrO2", "note": "Not every route had a reversed state to search towards.", "r²SCAN+rVV10": 20.8, "r²SCAN": 19.0, "PBEsol": 20.8, "LDA": 22.3, "HSE06": 18.6}], "agreement": {"margin": 2.0, "all methods": {"on_each_member's_sign": {"agree": 3, "disagree": 0}, "on_each_pair's_order": {"agree": 2, "disagree": 0, "too_close_to_tell": 1}}, "r²SCAN against r²SCAN+rVV10": {"on_each_member's_sign": {"agree": 3, "disagree": 0}, "on_each_pair's_order": {"agree": 2, "disagree": 0, "too_close_to_tell": 1}, "mean_difference": -4.9, "mean_absolute_difference_as_percent_of_the_mean_size": 18.3, "mean_absolute_difference_in_changes_between_members_as_percent_of_their_mean_size": 53.6}, "PBEsol against r²SCAN+rVV10": {"on_each_member's_sign": {"agree": 3, "disagree": 0}, "on_each_pair's_order": {"agree": 2, "disagree": 0, "too_close_to_tell": 1}, "mean_difference": -2.33, "mean_absolute_difference_as_percent_of_the_mean_size": 8.7, "mean_absolute_difference_in_changes_between_members_as_percent_of_their_mean_size": 36.4}, "HSE06 against r²SCAN+rVV10": {"on_each_member's_sign": {"agree": 3, "disagree": 0}, "on_each_pair's_order": {"agree": 2, "disagree": 0, "too_close_to_tell": 1}, "mean_difference": -5.37, "mean_absolute_difference_as_percent_of_the_mean_size": 20.0, "mean_absolute_difference_in_changes_between_members_as_percent_of_their_mean_size": 46.4}, "LDA against r²SCAN+rVV10": {"on_each_member's_sign": {"agree": 2, "disagree": 0}, "on_each_pair's_order": {"agree": 1, "disagree": 0}, "mean_difference": 2.7, "mean_absolute_difference_as_percent_of_the_mean_size": 9.5, "mean_absolute_difference_in_changes_between_members_as_percent_of_their_mean_size": 15.9}}}, {"quantity": "the polarisation that reverses by the tetragonal structure, in μC/cm²", "methods_and_checks": ["DFT, from structures that the learned potential PET-MAD proposed. Each semilocal functional has its own relaxations, and any other method is a single point on those of r²SCAN+rVV10. A film is a bulk cell, strained from its own composition's stress-free polar phase. The nearest checks against measurements follow, for r²SCAN+rVV10. The polarisation by the tetragonal route, against spontaneous ones inferred from Y-doped HfO2 films: 12% off on 3 values (mark 20%). This met our marks. That polarisation, against √3 times the remanent one of (111) HfO2 films with Ce, Y or Zr: 2.1 times as large on 5 values (mark 20%); the changes are 46% off; 2 of 2 go the right way. This missed our marks. A remanent value counts only the part of a film that is polar and switches."], "members": [{"member": "Hf0.5Zr0.5O2", "r²SCAN+rVV10": 43.3, "r²SCAN": 41.0, "PBEsol": 44.8, "LDA": 47.3}, {"member": "HfO2", "r²SCAN+rVV10": 45.0, "r²SCAN": 42.6, "PBEsol": 45.8, "LDA": 48.7}, {"member": "ZrO2", "note": "No value, as the reversed state relaxed to a structure nearer to the tetragonal phase."}], "agreement": {"margin": 0.3, "all methods": {"on_each_member's_sign": {"agree": 2, "disagree": 0}, "on_each_pair's_order": {"agree": 1, "disagree": 0}}, "r²SCAN against r²SCAN+rVV10": {"on_each_member's_sign": {"agree": 2, "disagree": 0}, "on_each_pair's_order": {"agree": 1, "disagree": 0}, "mean_difference": -2.35, "mean_absolute_difference_as_percent_of_the_mean_size": 5.3, "mean_absolute_difference_in_changes_between_members_as_percent_of_their_mean_size": 5.9}, "PBEsol against r²SCAN+rVV10": {"on_each_member's_sign": {"agree": 2, "disagree": 0}, "on_each_pair's_order": {"agree": 1, "disagree": 0}, "mean_difference": 1.15, "mean_absolute_difference_as_percent_of_the_mean_size": 2.6, "mean_absolute_difference_in_changes_between_members_as_percent_of_their_mean_size": 41.2}, "LDA against r²SCAN+rVV10": {"on_each_member's_sign": {"agree": 2, "disagree": 0}, "on_each_pair's_order": {"agree": 1, "disagree": 0}, "mean_difference": 3.85, "mean_absolute_difference_as_percent_of_the_mean_size": 8.7, "mean_absolute_difference_in_changes_between_members_as_percent_of_their_mean_size": 17.6}}}, {"quantity": "the polarisation that reverses across the cation planes, in μC/cm²", "methods_and_checks": ["DFT, from structures that the learned potential PET-MAD proposed. Each semilocal functional has its own relaxations, and any other method is a single point on those of r²SCAN+rVV10. A film is a bulk cell, strained from its own composition's stress-free polar phase. The nearest checks against measurements follow, for r²SCAN+rVV10. The polarisation by the tetragonal route, against spontaneous ones inferred from Y-doped HfO2 films: 12% off on 3 values (mark 20%). This met our marks. That polarisation, against √3 times the remanent one of (111) HfO2 films with Ce, Y or Zr: 2.1 times as large on 5 values (mark 20%); the changes are 46% off; 2 of 2 go the right way. This missed our marks. A remanent value counts only the part of a film that is polar and switches."], "members": [{"member": "Hf0.5Zr0.5O2", "r²SCAN+rVV10": 72.6, "r²SCAN": 74.1, "PBEsol": 71.4, "LDA": 71.0}, {"member": "HfO2", "r²SCAN+rVV10": 72.4, "r²SCAN": 74.0, "PBEsol": 71.4, "LDA": 70.6}, {"member": "ZrO2", "r²SCAN+rVV10": 73.6, "r²SCAN": 75.0, "PBEsol": 72.1, "LDA": 71.9}], "agreement": {"margin": 0.3, "all methods": {"on_each_member's_sign": {"agree": 3, "disagree": 0}, "on_each_pair's_order": {"agree": 2, "disagree": 0, "too_close_to_tell": 1}}, "r²SCAN against r²SCAN+rVV10": {"on_each_member's_sign": {"agree": 3, "disagree": 0}, "on_each_pair's_order": {"agree": 2, "disagree": 0, "too_close_to_tell": 1}, "mean_difference": 1.5, "mean_absolute_difference_as_percent_of_the_mean_size": 2.1, "mean_absolute_difference_in_changes_between_members_as_percent_of_their_mean_size": 16.7}, "PBEsol against r²SCAN+rVV10": {"on_each_member's_sign": {"agree": 3, "disagree": 0}, "on_each_pair's_order": {"agree": 2, "disagree": 0, "too_close_to_tell": 1}, "mean_difference": -1.23, "mean_absolute_difference_as_percent_of_the_mean_size": 1.7, "mean_absolute_difference_in_changes_between_members_as_percent_of_their_mean_size": 41.7}, "LDA against r²SCAN+rVV10": {"on_each_member's_sign": {"agree": 3, "disagree": 0}, "on_each_pair's_order": {"agree": 2, "disagree": 0, "too_close_to_tell": 1}, "mean_difference": -1.7, "mean_absolute_difference_as_percent_of_the_mean_size": 2.3, "mean_absolute_difference_in_changes_between_members_as_percent_of_their_mean_size": 16.7}}}]}